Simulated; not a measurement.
{"formula": "RaPbSe2", "space_group": "Pmm2", "property": "refractive index and optical absorption", "method": {"name": "r²SCAN+rVV10 by independent particles, moved to HSE06's gap, without excitons, local fields, phonons or spin–orbit coupling", "program": "dft", "known_error": "In our test on PbTe, whose gap spin–orbit coupling nearly closes, this method falsely made it a solar cell of 28% efficiency."}, "notes": ["If p, d or f levels of Pb form a band edge, spin–orbit coupling mixes them, which can shrink the spread between polarisations.", "The onsets share the error of HSE06's gap. In our tests on 56 compounds of Tl, Pb or Bi, HSE06 without spin–orbit coupling missed the measured gap by 0.5 eV on average, and was usually too wide.", "Coordinates of k are in the reciprocal axes of the conventional cell.", "The remaining notes are on the crystal's structure and ground state.", "Nearly all the compounds of Ra from which the hull is built are copies of like elements' compounds, so a missing competing phase is likelier than usual.", "Without spin–orbit coupling, the gap in r²SCAN+rVV10 of a compound of Pb, Bi or Po can be far wider than the real one, as it is in PbTe and Bi₂Te₃.", "With spin–orbit coupling a gap in r²SCAN+rVV10 is usually too narrow, so it needn't be nearer the real one than the gap without."], "caution": "Some of these results are doubtful; see the notes after them.", "values": {"refractive_index_at_long_wavelengths": 2.84, "electronic_permittivity": 8.04, "refractive_index_at_589_nm": 3.55, "refractive_index_at_589_nm_by_polarisation": {"along a": 3.45, "along b": 4.09, "along c": 3.03}, "birefringence_at_long_wavelengths": 0.351, "birefringence_at_589_nm": 1.063, "abbe_number": null, "onset_of_direct_absorption_at_1_per_μm_eV": 1.72, "onset_above_band_gap_eV": 0.09, "onset_of_direct_absorption_at_10_per_μm_eV": 2.29, "direct_absorption_at_589_nm_per_μm": 3.9, "efficiency_of_an_ideal_solar_cell_0.5_μm_thick_by_direct_absorption_percent": 26.7}, "structure": {"cell": {"a": 4.563, "b": 6.452, "c": 4.782}, "sites": [["Ra", "1a", 0, 0, 0], ["Pb", "1d", 0.5, 0.5, 0.4849], ["Se", "1b", 0, 0.5, 0.103], ["Se", "1c", 0.5, 0, 0.4995]], "relaxed_in": "r²SCAN+rVV10", "starting_structure": "a guess, made by putting other elements into another crystal's structure, with its cell estimated from like compounds, by learned potentials and a fit to DFT's volumes"}, "ground_state": {"method": "r²SCAN+rVV10", "program": "dft", "energy_above_hull_meV_per_atom": 51, "magnetic_order": "none"}, "notes_on_the_results": {"notes": ["Spin–orbit coupling takes much of HSE06's gap, so this spectrum, which lacks it, may be far from the real one.", "Every transition is moved up by 0.23 eV, which makes the least direct gap 1.64 eV, as in HSE06. That is also its band gap, to within 0.02 eV.", "The transition across r²SCAN+rVV10's least direct gap, at the zone-boundary point k = (0, 0.5, 0.5), is allowed: its Kane energy 2|p|²/m is 1.13 eV, as a mean over polarisations (0.00 along a, 0.00 along b and 3.4 along c).", "Some polarisation reaches 1 per μm at 1.65 eV, and at 2.17 eV all of them do, a spread of 0.52 eV. By axis, it is first reached at 1.71 eV along a, 2.17 eV along b and 1.65 eV along c.", "Up to 9 eV, the mean ε₂, smoothed by 0.1 eV, has peaks of 11 at 2.7 eV and 5.9 at 6.7 eV.", "Light of 589 nm lies above the direct gap, so the index there is the real part of a complex one, which we haven't tested and which can change fast with the wavelength. The mean index rises by 0.7207 from 656 to 486 nm, for an Abbe number of 3.5, which doesn't count, since the crystal absorbs at or near those wavelengths.", "Sunlight (AM1.5G) offers 24.6 mA/cm² above the band gap of 1.63 eV, of which a film 500 nm thick on a mirror, with no reflection at its front, absorbs 21.8. With only the radiative loss of a perfect absorber with that gap, a film's efficiency would be 26.7%.", "Spin–orbit coupling, which is left out, narrows the least direct gap by 0.71 eV, and may move the onsets by as much. The absorption at 589 nm could then be much stronger. A solar cell's efficiency could be far from this one."]}, "run_times": {"this_property": ["HSE06 single point with band energies (4 atoms, 108 k-points, bands at 8 k-points): 30 s on 16 vCPUs (Intel Xeon).", "r²SCAN+rVV10 single point with independent-particle optics, 2 runs (4 atoms, 120 k-points): 21 s (1 k-point for the optics, 13 empty bands) and 2.6 min (30 empty bands, k·p interpolation between the k-points) on 4 vCPUs (Intel Xeon).", "Together these used 20 vCPU-minutes."]}}